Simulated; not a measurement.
{"formula": "TiCo4Zn3", "space_group": "I4/mmm", "property": "altermagnetism and spin splitting", "method": {"name": "r²SCAN", "program": "dft", "known_error": "Its classing of a given order agreed with a second analysis for all 137 antiferromagnets in our tests, so it is as sure as the calculated order and structure."}, "notes": ["The remaining notes are on the crystal's structure and ground state.", "r²SCAN puts the magnetic metals Cr, Fe and Co too low in energy beside many of their compounds, so one that has been made can seem unstable, most of all where that element is among its competing phases.", "r²SCAN can give a metal moments that are too large, or that the real one lacks, and can choose the wrong order."], "caution": "The crystal's structure or ground state is in some doubt; see the notes after the results.", "values": {"is_altermagnet": false, "largest_spin_moment_within_a_sphere_μB": 1.32, "best_other_order_less_best_altermagnet_meV_per_magnetic_atom": -29}, "structure": {"cell": {"a": 4.116, "c": 11.433}, "sites": [["Ti", "2a", 0, 0, 0], ["Co", "8g", 0, 0.5, 0.1268], ["Zn", "2b", 0, 0, 0.5], ["Zn", "4e", 0, 0, 0.2518]], "relaxed_in": "r²SCAN", "starting_structure": "a calculated one from the Alexandria database"}, "ground_state": {"method": "r²SCAN", "program": "dft", "energy_above_hull_meV_per_atom": 82, "magnetic_order": "antiferromagnetic"}, "notes_on_the_results": {"notes": ["In the calculated order, spins are opposed in all of the Co–Co pairs at 2.82 Å and in 2/5 at 2.91 Å. The real crystal's pattern can be another.", "It isn't an altermagnet, since a translation takes one spin's atoms to the other's, which makes the two spins' bands the same at every k-point. Of the orders that were searched, the best altermagnet lies 29 meV per Co higher. That compares the best order of each sort on the structure and k-points of the search's rougher runs, and so leaves out what each gains by relaxing.", "The remaining notes are on the crystal's structure and ground state.", "In its magnetic order, a distortion strains the crystal by up to 2.1%, which is averaged out in the structure that is given."]}}